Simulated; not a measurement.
{"formula": "Ba2B5O9(OH)", "space_group": "P2_1/c", "property": "spin–orbit splittings at the band edges", "method": {"name": "r²SCAN with spin–orbit coupling", "program": "dft", "known_error": "In our tests on 11 semiconductors with no atom heavier than tellurium, r²SCAN's split-off energies were typically 5% under the measured ones (in Carrier and Wei, arXiv:cond-mat/0403409), while its gaps are usually too narrow, and its spin splittings have had only one test against measurement (Sakano et al., arXiv:1205.3005)."}, "notes": ["The bands, and so the gap, were made self-consistent with spin–orbit coupling, with no atom moved.", "The crystal has an inversion, which with time reversal keeps every level twofold, so no band's spins are split.", "Coordinates of k are in the reciprocal axes of the conventional cell.", "The remaining notes are on the crystal's structure and ground state.", "The gap in r²SCAN is typically 20 to 30% too narrow, by our tests."], "values": {"r²SCAN_gap_without_the_coupling_eV": 5.43, "r²SCAN_gap_with_the_coupling_eV": 5.43, "valence_top_at": "near k = (0.33, 0.08, 0)", "conduction_bottom_at": "Γ", "valence_spin_splitting_meV": 0, "valence_spin_splitting_coefficient_α_eV_Å": 0, "conduction_spin_splitting_meV": 0, "conduction_spin_splitting_coefficient_α_eV_Å": 0}, "structure": {"cell": {"a": 6.644, "b": 8.65, "c": 14.728, "beta": 93.51}, "sites": [["Ba", "4e", -0.0003, 0.1537, 0.3934], ["Ba", "4e", 0.4542, 0.5106, 0.7205], ["H", "4e", 0.0915, 0.0207, 0.0597], ["B", "4e", 0.0389, 0.172, 0.6909], ["B", "4e", 0.0623, 0.5458, 0.3244], ["B", "4e", 0.2916, 0.7353, 0.8895], ["B", "4e", 0.332, 0.1862, 0.5771], ["B", "4e", 0.4463, 0.6926, 0.0504], ["O", "4e", 0.0622, 0.1685, 0.2197], ["O", "4e", 0.0723, 0.541, 0.6129], ["O", "4e", 0.1324, 0.0659, 0.7573], ["O", "4e", 0.1426, 0.1516, 0.5994], ["O", "4e", 0.1712, 0.6302, 0.8317], ["O", "4e", 0.2384, 0.6051, 0.376], ["O", "4e", 0.2858, 0.6905, 0.9865], ["O", "4e", 0.3598, 0.194, 0.4844], ["O", "4e", 0.4253, 0.6903, 0.1396], ["O", "4e", 0.4898, 0.2153, 0.638]], "relaxed_in": "r²SCAN", "starting_structure": "a measured one from the Crystallography Open Database"}, "ground_state": {"method": "r²SCAN", "program": "dft", "energy_above_hull_meV_per_atom": 0, "magnetic_order": "none"}, "notes_on_the_results": {"notes": ["Without the coupling, neither edge is a threefold level that lies clear of the other bands, so no split-off energy is given."]}, "run_times": {"this_property": ["r²SCAN+SOC single point with band energies (72 atoms, 12 k-points, with a search for the band edges over many further k-points): 48 s on 16 vCPUs (AMD EPYC)."]}}